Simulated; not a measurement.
{"material": "amorphous Ti₃₈Zr₂₈Y₂₁Lu₁₃ oxide", "family": "amorphous high-κ oxides", "design": {"base": "Ti", "second": "Zr", "second_percent": 28, "third": "Y", "third_percent": 21, "fourth": "Lu", "fourth_percent": 13, "nitrogen": 0}, "nominal_atomic_percent": {"Lu": 4.59, "O": 64.66, "Ti": 13.43, "Y": 7.42, "Zr": 9.89}, "method": "One cell of this glass, which learned potentials quenched from the melt and DFT then relaxed. One cell's values scatter about the glass's. Springs kept the hot anions from pairing. So fast a quench leaves more disorder than a real glass has, and the composition may really crystallise or unmix. VASP then calculated the cells in r²SCAN+rVV10 at one k-point, without spin. A cell counts as relaxed if no force is over 0.15 eV/Å. A learned potential proposes how the ions follow a strain or a field, and directions in which it slides are pinned. That can leave one cell's modulus a fifth too high. The moduli are Voigt's averages, an upper bound. Neighbours are counted within 1.32 times the cation's usual distance to its three nearest anions, and their means are over the cations. The mean bond length averages each kind of bond's median. The formation energy is from the elements' crystals and molecules, whose runs had their own cutoff and k-meshes, with no correction. The electrons' responses are plain r²SCAN's. The spectrum is of independent electrons on a finer mesh, with the empty bands raised by HSE06's shift. Tauc's line is fitted where α is 30,000 to 200,000 per cm, and no gap is given where it ends well below the cells' lowest transitions. The index is at 633 nm, from ε∞ in a finite field, with that spectrum's dispersion.", "check_against_measurements": {"summary": "Against measurements on dense films and bulk glasses of oxides and oxynitrides, this method's mean error, and its root-mean-square error in a change, were: density 1% low and 5% (45 cases); Young's modulus 18% low and 21% (29 cases); index 1% high and 3% (34 cases); dielectric constant κ 3% low and 37% (76 cases); Tauc gap 13% low and 23% (31 cases, and 1 with no value). Over amorphous materials of all sorts, they were 1% high and 2% for 50 bond lengths, and 1% high and 13% for 53 coordination numbers. No formation energy or thermal conductivity was compared.", "properties": {"density": {"bar": "met", "least_change_taken_as_resolved": "12%"}, "Young's modulus": {"bar": "missed, with an error in a change of 21% (23% among films), against a bar of 11% and 64% for predicting no change", "least_change_taken_as_resolved": "26%"}, "refractive index": {"bar": "missed, with an error in a change of 4.1% among films, against a bar of 3.5% and 19% for predicting no change", "least_change_taken_as_resolved": "7%"}, "dielectric constant κ": {"bar": "missed, with an error in a change of 37% (45% among films), against a bar of 15% and 90% for predicting no change", "least_change_taken_as_resolved": "57%"}, "Tauc gap": {"bar": "missed, with an error in a change of 23%, against a bar of 9% and 39% for predicting no change", "least_change_taken_as_resolved": "26%"}, "mean bond length": {"bar": "missed, with an error in a change of 2.7% among films, against a bar of 2% and 22% for predicting no change", "least_change_taken_as_resolved": "4%"}, "mean coordination number": {"bar": "missed, with an error in a change of 13% (15% among films), against a bar of 10% and 69% for predicting no change", "least_change_taken_as_resolved": "17%"}}}, "atoms_in_the_cell": {"Lu": 4, "O": 66, "Ti": 14, "Y": 8, "Zr": 10}, "density_g_per_cm3": 5.498, "youngs_modulus_gpa": 136.465, "mean_coordination": 6.444, "mean_bond_length_angstrom": 2.134, "formation_energy_ev_per_atom": -3.609, "static_dielectric_constant": 25.9, "refractive_index": 2.236, "tauc_gap_ev": 4.335, "bulk_modulus_gpa": 133.375, "shear_modulus_gpa": 51.323, "electronic_dielectric_constant": 4.786, "hse06_gap_between_levels_at_gamma_ev": 4.322, "failures": [], "structure_from_the_learned_potential": {"cubic_cell_side_angstrom": 10.693, "positions_angstrom": {"Lu": [[10.346, 2.162, 6.047], [10.688, 5.675, 1.576], [5.813, 1.836, 0.093], [5.825, 6.425, 0.588]], "O": [[7.943, 9.615, 1.316], [6.74, 10.619, 9.534], [3.272, 1.572, 3.419], [0.447, 7.528, 0.309], [4.087, 0.713, 9.646], [2.084, 2.664, 0.529], [1.85, 1.783, 8.61], [5.142, 1.087, 6.787], [1.818, 5.102, 0.188], [6.783, 5.939, 7.501], [3.717, 4.167, 3.478], [9.254, 8.141, 5.339], [6.216, 4.359, 4.695], [1.006, 9.361, 4.986], [9.919, 4.309, 10.537], [1.524, 7.012, 2.478], [4.527, 7.325, 4.526], [4.52, 8.684, 10.607], [5.955, 8.016, 2.06], [3.38, 9.121, 2.317], [7.548, 3.449, 8.015], [9.214, 4.01, 2.292], [7.294, 6.605, 4.825], [2.067, 9.949, 10.551], [5.796, 1.887, 4.332], [1.831, 6.961, 5.096], [8.35, 9.02, 7.536], [0.733, 1.856, 4.164], [8.489, 2.961, 5.342], [2.105, 9.984, 7.972], [5.52, 0.194, 1.45], [3.976, 9.951, 4.874], [3.799, 6.13, 1.301], [0.621, 7.919, 7.272], [10.579, 1.48, 10.184], [10.156, 3.341, 8.074], [4.757, 5.708, 9.46], [10.197, 6.116, 3.923], [1.124, 0.471, 1.99], [9.59, 0.242, 5.233], [6.315, 8.134, 6.465], [1.08, 3.842, 5.562], [10.346, 9.366, 9.414], [3.026, 2.176, 5.881], [4.494, 3.227, 1.273], [9.279, 1.004, 2.621], [5.145, 4.008, 6.905], [6.793, 2.633, 2.054], [0.908, 5.636, 8.519], [6.515, 9.583, 3.986], [2.812, 4.046, 8.431], [7.599, 0.94, 7.023], [5.194, 2.969, 9.154], [7.907, 2.43, 10.663], [3.645, 6.439, 7.043], [9.375, 6.893, 9.219], [2.507, 7.539, 9.418], [8.741, 6.771, 1.481], [9.149, 5.689, 6.698], [10.128, 8.783, 2.823], [1.35, 3.986, 2.612], [10.401, 0.628, 7.658], [4.546, 9.255, 7.794], [6.569, 5.015, 2.126], [7.246, 4.972, 10.141], [7.1, 7.969, 10.231]], "Ti": [[0.604, 7.61, 3.919], [3.533, 9.685, 9.238], [8.018, 7.384, 6.538], [2.095, 3.087, 4.232], [0.877, 0.123, 9.285], [2.905, 4.27, 1.48], [0.53, 7.434, 9.067], [4.163, 1.054, 4.928], [3.118, 5.887, 8.674], [7.878, 3.954, 1.026], [5.461, 3.68, 3.021], [4.877, 8.742, 3.461], [6.267, 9.42, 0.355], [5.977, 4.543, 8.552]], "Y": [[8.039, 8.063, 3.282], [3.12, 0.634, 1.368], [8.711, 1.526, 8.87], [2.853, 8.566, 6.231], [0.598, 5.751, 6.309], [10.685, 2.295, 1.603], [8.428, 4.802, 4.244], [7.236, 0.666, 2.948]], "Zr": [[10.155, 9.574, 6.624], [5.468, 6.049, 5.817], [3.69, 2.209, 7.943], [8.953, 4.936, 8.683], [9.068, 8.264, 0.185], [6.664, 2.606, 6.201], [6.445, 9.968, 7.485], [0.042, 10.6, 3.534], [2.623, 7.777, 0.95], [1.089, 3.504, 9.531]]}}, "structure_relaxed_by_dft": {"cubic_cell_side_angstrom": 10.694, "positions_angstrom": {"Lu": [[10.374, 2.164, 6.059], [10.691, 5.662, 1.584], [5.811, 1.843, 0.091], [5.846, 6.429, 0.589]], "O": [[7.932, 9.617, 1.326], [6.742, 10.626, 9.527], [3.274, 1.579, 3.415], [0.445, 7.524, 0.305], [4.085, 0.709, 9.652], [2.088, 2.67, 0.535], [1.839, 1.784, 8.591], [5.139, 1.095, 6.786], [1.833, 5.105, 0.165], [6.787, 5.937, 7.498], [3.725, 4.159, 3.505], [9.261, 8.121, 5.343], [6.231, 4.352, 4.695], [1.013, 9.371, 4.983], [9.932, 4.316, 10.544], [1.52, 7.042, 2.472], [4.524, 7.341, 4.532], [4.521, 8.677, 10.608], [5.958, 8.025, 2.071], [3.389, 9.129, 2.315], [7.544, 3.436, 8.025], [9.222, 4.006, 2.297], [7.291, 6.6, 4.827], [2.064, 9.942, 10.543], [5.799, 1.882, 4.336], [1.829, 6.969, 5.09], [8.34, 9.007, 7.525], [0.729, 1.878, 4.125], [8.511, 2.962, 5.357], [2.107, 9.983, 7.972], [5.52, 0.191, 1.456], [3.975, 9.963, 4.877], [3.799, 6.134, 1.303], [0.636, 7.924, 7.285], [10.588, 1.49, 10.183], [10.151, 3.33, 8.07], [4.765, 5.706, 9.455], [10.202, 6.113, 3.904], [1.124, 0.453, 1.976], [9.594, 0.242, 5.229], [6.292, 8.115, 6.468], [1.088, 3.861, 5.557], [10.329, 9.375, 9.435], [3.019, 2.187, 5.878], [4.495, 3.221, 1.286], [9.285, 0.993, 2.612], [5.154, 4.005, 6.904], [6.803, 2.639, 2.07], [0.873, 5.635, 8.528], [6.522, 9.587, 4.004], [2.801, 4.055, 8.421], [7.607, 0.934, 7.021], [5.173, 2.983, 9.159], [7.913, 2.428, 10.672], [3.638, 6.442, 7.049], [9.365, 6.899, 9.227], [2.507, 7.541, 9.413], [8.728, 6.768, 1.484], [9.151, 5.688, 6.7], [10.104, 8.788, 2.827], [1.361, 4.011, 2.604], [10.399, 0.603, 7.665], [4.537, 9.272, 7.784], [6.574, 5.008, 2.132], [7.249, 4.966, 10.141], [7.097, 7.98, 10.23]], "Ti": [[0.603, 7.61, 3.909], [3.535, 9.677, 9.242], [8.0, 7.372, 6.545], [2.104, 3.098, 4.227], [0.875, 0.128, 9.275], [2.913, 4.269, 1.468], [0.516, 7.431, 9.078], [4.163, 1.063, 4.929], [3.126, 5.886, 8.685], [7.883, 3.955, 1.032], [5.475, 3.672, 3.043], [4.876, 8.754, 3.46], [6.27, 9.429, 0.353], [5.982, 4.537, 8.548]], "Y": [[8.027, 8.057, 3.29], [3.119, 0.637, 1.367], [8.705, 1.507, 8.884], [2.85, 8.573, 6.229], [0.605, 5.766, 6.312], [10.687, 2.288, 1.609], [8.442, 4.796, 4.249], [7.244, 0.658, 2.943]], "Zr": [[10.148, 9.555, 6.6], [5.457, 6.056, 5.818], [3.685, 2.217, 7.937], [8.957, 4.934, 8.686], [9.073, 8.268, 0.191], [6.679, 2.598, 6.203], [6.437, 9.969, 7.479], [0.051, 10.594, 3.531], [2.629, 7.78, 0.938], [1.08, 3.506, 9.528]]}}, "run_times": ["melt and quench on the learned potential PET-MAD-S 1.6 (with VASP's single points, to correct its pressure), 6 runs (99 to 102 atoms): 4,971 to 5,549 s each on 4 vCPUs (Intel Xeon).", "r²SCAN+rVV10 relaxation in VASP, 6 runs (99 to 102 atoms): 1,238 to 4,614 s each on 16 vCPUs (AMD EPYC).", "r²SCAN response to a field in VASP, 4 runs (99 to 102 atoms): 2,371 to 2,706 s each on 16 vCPUs (AMD EPYC, Intel Xeon).", "r²SCAN+rVV10 force constants in VASP, 4 runs (99 to 102 atoms): 771 to 901 s each on 16 vCPUs (AMD EPYC, Intel Xeon).", "r²SCAN+rVV10 elastic constants in VASP, 6 runs (99 to 102 atoms): 1,578 to 2,786 s each on 16 vCPUs (AMD EPYC).", "HSE06 levels in VASP, 4 runs (99 to 102 atoms): 352 to 600 s each on 16 vCPUs (AMD EPYC).", "r²SCAN optical spectrum in VASP, 4 runs (99 to 102 atoms): 829 to 1,504 s each on 16 vCPUs (AMD EPYC)."]}